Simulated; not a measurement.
{"title": "Dissociative adsorption, on bare Co(0001): SiH₂Cl₂ dissociates at its bond to Cl", "sort": "dissociative adsorption", "process": "Steps of this sort occur in chemical vapour and atomic layer deposition. These molecules and this surface are one of many combinations that were calculated for comparison, and need not be a working process.", "equation": "SiH₂Cl₂ → SiH₂Cl* + Cl*", "notation": "A star marks what is bound to the surface.", "surface": "bare Co(0001)", "molecules": ["SiH₂Cl₂, dichlorosilane (DCS)"], "series": [{"series": "on several surfaces: SiH₂Cl₂ dissociates at its bond to Cl", "what_changes": "the surface", "here": "bare Co(0001)"}, {"series": "on bare Co(0001): a precursor of Si dissociates at its bond to Cl", "what_changes": "the rest of the precursor", "here": "SiH₂Cl₂"}, {"series": "on bare Co(0001): SiH₂Cl₂ loses one Cl after another, the first as it arrives from the gas", "what_changes": "the number of ligands already lost", "here": 0}], "method": {"slab": "The slab was cut from the bulk crystal, with 4 atomic layers. The lowest 2 are held at the bulk's places. The cell has r²SCAN+rVV10's own lattice constants. For this record DFT relaxed all but the 32 held atoms of the slab's 64 (Co₆₄), in a periodic cell of 9.85 by 9.85 Å at 120° (0.84 nm²) that is 25 Å high.", "dft": "Plane-wave PAW DFT in our DFT code, with a cutoff of 510 eV (around which the plane waves fade out), a 3×3 mesh of k-points shifted from Γ by 0.5 and 0.5 of a step, Gaussian smearing of 0.2 eV and a dipole correction. Each gas is one molecule in a box, at the same cutoff. Structures were converged on r²SCAN+rVV10's own forces, to 0.03 eV/Å unless a doubt says otherwise, by our optimiser, in which a learned potential only chooses the next point. Each energy is then a single point with a search for lower electronic states, magnetic ones included. That search keeps the metal's magnetic order.", "search": "Paths were searched with the potential PET-OMat (PET-OMat-S 1.0, learned from PBE with spin), with D3(BJ) added. From 6 choices of reacting atoms it relaxed 320 poses with the bonds half made, tried to climb from 40 of them to saddles, and drove the bonds from 30 other starts, and found 9 paths, repeats included. The choices were of these sorts: over one Co atom; with the molecule's Si brought to a Co atom bonded to nine Co, and its Cl to a Co atom bonded to nine Co; with only the ligand brought to a Co atom bonded to nine Co. A second learned potential made 86 further searches for saddles and relaxed 200 poses of the adsorbed gas. 2 of the lowest paths were then tried in DFT. A path, or another reaction altogether, may exist.", "zero_point_terms": "They are harmonic, from the vibrations of 6 atoms at and around the reacting bonds, with all the others held. Each is for r²SCAN+rVV10's own states, and needn't suit a method whose value is between others.", "warnings": "The optimiser's points go through the program's interface for dynamics, which can warn of a trajectory's energy whenever the search jumps to an unrelated structure. A real change of electronic state at a given structure shows against its single point, and is then listed as a doubt."}, "known_errors": ["This sort of step missed our check against measurements. Against 10 barriers from the gas to the dissociation of H₂, CH₄ and NH₃ on elemental metals, derived from experiments, r²SCAN+rVV10 was off by 0.34 eV on average (55% of their mean size), and too low in 9. Of 24 differences over 0.3 eV between those cases, r²SCAN+rVV10 had the right sign in 24, and was off by 0.26 eV (35%) on average. Most of the references are for a rigid face, where ours relaxes. That of H₂ on Ru is on the way in from the gas, where ours is a later saddle. No precursor was checked.", "In 97 random steps of this kind, searched with one potential, a second search with twice the tries found a path more than 0.1 eV lower, or one with no barrier, in 16, where barriers averaged 0.9 eV. Three slower ones hadn't ended, and neither search can find a mechanism that wasn't among its routes.", "On our structures, mostly of non-metals, VASP's single points repeated 133 of r²SCAN+rVV10's barriers to 0.008 eV on average (1% of their mean size), and 159 reaction energies to 0.012 eV (1%). A finer k-mesh moved such values by under 0.01 eV on average (under 1%), and by 0.17 eV at most.", "Energies are electronic ones, extrapolated to no smearing, with no zero-point, thermal or entropy terms and no spin–orbit coupling. They hold for this slab and coverage, and the slab's size wasn't varied for this case."], "doubts": ["Some of these results are doubtful; see the notes after them."], "reacting_bonds": {"where_the_product's_search_began": "with only the ligand brought to a Co atom bonded to nine Co", "bonds_to_break": ["Si65–Cl69"], "pairs_that_the_search_drew_together": ["Cl69–Co52"]}, "outcome": "No path for this step was found, so the barrier is unknown. One search ended thus: “The search hadn't ended after 540 DFT calculations.” The surface after the step is the product that the potential put first, relaxed by DFT. The lowest product found is another.", "values": [{"quantity": "barrier", "definition": "No path was found.", "eV": null}, {"quantity": "reaction energy", "definition": "The energy of the surface after the step less that of the reactants apart. It's negative where the step releases energy.", "eV": {"r²SCAN+rVV10": -2.38, "rev-vdW-DF2": -2.27, "RPBE": -1.04}, "zero_point_term_to_add_eV": {"r²SCAN+rVV10": -0.07}}, {"quantity": "reaction energy to the lowest product found", "definition": "The same equation's energy, to the lowest product of a separate search over sites and conformers, which a learned potential proposed and DFT relaxed. No path to that product was calculated. This case's series take this value. Its route or site, before it relaxed: with the molecule's Si brought to a Co atom bonded to nine Co, and its Cl to a Co atom bonded to nine Co. In it Si65 is bonded to H66, H67, Cl68, Co63, Co52 and Co51; Cl69 is bonded to Co61, Co60 and Co64.", "eV": {"r²SCAN+rVV10": -2.58, "rev-vdW-DF2": -2.35, "RPBE": -1.14}}], "states": {"about": "All of these are r²SCAN+rVV10's, unless a key names another method. An atom's number is its place in the cell, and a bonded neighbour is any atom within about 1.3 times the sum of the covalent radii, which at a saddle can be a mere contact. Energies count from the surface before the step, with any arriving gas far away. Stiff vibrations are the harmonic ones above 1300 cm⁻¹, of the atoms around the reacting bonds alone. Atoms' moments are Hirshfeld's. Where a molecule has no bound empty level, its LUMO is a state of its box. A d band's centre is taken from 10 eV below the Fermi level to 5 eV above. The dipole is the whole cell's, and is positive where its positive end is on top.", "in_order": [{"state": "the surface before the step", "is": "a minimum", "bonded_neighbours_Å": {"Co52": "9 Co at 2.39 to 2.46"}, "bader_charges_e": {"Co52": -0.02}, "moments_muB": {"cell": 114.57, "Co52": 1.8}, "work_function_eV": 5.11, "d_band_centres_from_the_fermi_level_eV": {"Co52": -1.72}, "cell's_moment_by_method_muB": {"r²SCAN+rVV10": 114.6, "rev-vdW-DF2": 106.6, "RPBE": 107.5}, "dipole_e_Å": 0.02}, {"state": "the arriving gas", "is": "a molecule of SiH₂Cl₂", "lengths_Å": {"Si65–Cl69": 2.04}, "stiff_vibrations_per_cm": [2266, 2280], "bonded_neighbours_Å": {"Si65": "H67 1.47, H66 1.47, Cl68 2.04, Cl69 2.04", "Cl69": "Si65 2.04"}, "bader_charges_e": {"Si65": 2.91, "Cl69": -0.78}, "homo_lumo_gap_eV": {"r²SCAN+rVV10": 7.38}}, {"state": "the surface after the step", "is": "a minimum", "energy_eV": -2.38, "lengths_Å": {"Si65–Cl69": 3.85, "Cl69–Co52": 2.37}, "stiff_vibrations_per_cm": [1548, 1565], "bonded_neighbours_Å": {"Co52": "Cl69 2.37, 9 Co at 2.43 to 2.51", "Si65": "H67 1.69, H66 1.70, Cl68 2.04, Co55 2.23, Co51 2.24, Co56 2.24", "Cl69": "Co49 2.31, Co53 2.35, Co52 2.37"}, "bader_charges_e": {"Co52": 0.17, "Si65": 1.75, "Cl69": -0.56, "sum over the atoms from the gas": -0.62}, "moments_muB": {"cell": 114.33, "Co52": 1.84, "Si65": -0.07, "Cl69": 0.08}, "work_function_eV": 4.99, "cell's_moment_by_method_muB": {"r²SCAN+rVV10": 114.3, "rev-vdW-DF2": 104.9, "RPBE": 106.0}, "dipole_e_Å": 0.08, "other_bonds_since_the_reactants": "Co49–Cl69, Co51–Si65, Co51–H66, Co53–Cl69, Co55–Si65, Co55–H67 and Co56–Si65 formed"}]}, "structures": {"about": "Positions in Å of the reacting groups and the atoms that hold them, with the vacuum along +z. The slab is periodic in its plane, so two bonded atoms may be printed a cell apart. The minima and saddles are r²SCAN+rVV10's.", "the surface before the step": "Co49 -3.70 9.25 11.99; Co51 -1.24 4.98 11.99; Co52 -2.47 7.11 11.99; Co53 -1.24 9.25 11.99; Co55 1.23 4.98 11.99; Co56 0.00 7.11 11.99", "the surface after the step": "Co49 -3.72 9.26 12.05; Co51 -1.30 4.95 12.08; Co52 -2.46 7.13 12.07; Co53 -1.23 9.25 12.07; Co55 1.30 4.93 12.08; Co56 0.04 7.15 11.98; Si65 0.02 5.73 13.72; H66 -1.30 4.66 13.67; H67 1.32 4.65 13.68; Cl68 -0.01 6.16 15.71; Cl69 -2.53 8.61 13.92"}, "notes_on_the_results": {"doubts": ["One of the potential's lowest adsorbed complexes reacted as DFT relaxed it, by this step or another, so there may be a way with no barrier, or a deeper well before the saddle."]}, "run_times": ["search for the step's paths with the learned potential PET-OMat and D3(BJ), 2 runs (69 atoms): 2,191 to 2,560 s each on 16 vCPUs (AMD EPYC, Intel Xeon).", "first guesses at the step's saddles with the learned potential PET-OMat and D3(BJ), 2 runs (69 atoms): 119 to 127 s each on 16 vCPUs (Intel Xeon).", "searches for saddles and their ends with a learned potential, and not DFT, 4 runs (69 atoms): 20 to 133 s each on one shared H100.", "relaxations with a learned potential, and not DFT, 3 runs (69 atoms): 29 to 39 s each on one shared H100.", "checks of the proposed structures with the learned potential PET-OMat and D3(BJ), 3 runs (69 atoms): 15 to 19 s each on 8 vCPUs (AMD EPYC).", "r²SCAN+rVV10 relaxation in our DFT code, with the learned potential PET-OMat choosing the steps, 13 runs (64 to 69 atoms): 403 to 3,389 s each on 16 vCPUs (AMD EPYC, Intel Xeon).", "r²SCAN+rVV10 single point in our DFT code, with a search for lower electronic states, 13 runs (64 to 69 atoms): 291 to 984 s each on 16 vCPUs (AMD EPYC, AMD EPYC 9755, Intel Xeon, Intel Xeon 6975P-C).", "r²SCAN+rVV10 relaxation of a molecule in our DFT code, with the learned potential PET-MAD choosing the steps (5 atoms): 16 s on 8 vCPUs (AMD EPYC).", "r²SCAN+rVV10 single point of a molecule in our DFT code, with a search for lower electronic states (5 atoms): 19 s on 8 vCPUs (AMD EPYC).", "r²SCAN+rVV10 search for saddles and their ends in our DFT code, with the learned potential PET-OMat choosing the steps, 2 runs (69 atoms): 45,184 to 54,792 s each on 16 vCPUs (AMD EPYC, Intel Xeon).", "search for the lowest product with the learned potential PET-OMat and D3(BJ) (69 atoms): 152 s on 16 vCPUs (AMD EPYC).", "rev-vdW-DF2 single point in our DFT code, with a search for lower electronic states, 3 runs (64 to 69 atoms): 199 to 372 s each on 16 vCPUs (AMD EPYC, Intel Xeon, Intel Xeon 6975P-C).", "RPBE single point in our DFT code, with a search for lower electronic states, 3 runs (64 to 69 atoms): 207 to 401 s each on 16 vCPUs (AMD EPYC, AMD EPYC 9755, Intel Xeon).", "rev-vdW-DF2 single point of a molecule in our DFT code, with a search for lower electronic states (5 atoms): 14 s on 8 vCPUs (AMD EPYC).", "RPBE single point of a molecule in our DFT code, with a search for lower electronic states (5 atoms): 9 s on 8 vCPUs (AMD EPYC).", "r²SCAN+rVV10 force constants by finite differences in our DFT code, 2 runs (64 to 69 atoms): 663 to 2,061 s each on 16 vCPUs (AMD EPYC, Intel Xeon).", "r²SCAN+rVV10 force constants by finite differences in our DFT code (5 atoms): 112 s on 8 vCPUs (AMD EPYC)."]}